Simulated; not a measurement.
{"material": "amorphous Si₆₁Ge₂₆Ba₁₃ oxide", "family": "silicate glasses and oxynitrides", "design": {"base": "Si", "second": "Ba", "second_percent": 13, "third": "Ge", "third_percent": 26, "fourth": null, "fourth_percent": 0, "nitrogen": 0}, "nominal_atomic_percent": {"Ba": 4.53, "Ge": 9.06, "O": 65.16, "Si": 21.25}, "method": "One cell of this glass, which learned potentials quenched from the melt and DFT then relaxed. One cell's values scatter about the glass's. Springs kept the hot anions from pairing. So fast a quench leaves more disorder than a real glass has, and the composition may really crystallise or unmix. VASP then calculated the cells in r²SCAN+rVV10 at one k-point, without spin. A cell counts as relaxed if no force is over 0.15 eV/Å. A learned potential proposes how the ions follow a strain or a field, and directions in which it slides are pinned. That can leave one cell's modulus a fifth too high. The moduli are Voigt's averages, an upper bound. Neighbours are counted within 1.32 times the cation's usual distance to its three nearest anions, and their means are over the cations. The mean bond length averages each kind of bond's median. The formation energy is from the elements' crystals and molecules, whose runs had their own cutoff and k-meshes, with no correction. The electrons' responses are plain r²SCAN's. The spectrum is of independent electrons on a finer mesh, with the empty bands raised by HSE06's shift. Tauc's line is fitted where α is 30,000 to 200,000 per cm, and no gap is given where it ends well below the cells' lowest transitions. The index is at 633 nm, from ε∞ in a finite field, with that spectrum's dispersion.", "check_against_measurements": {"summary": "Against measurements on dense films and bulk glasses of oxides and oxynitrides, this method's mean error, and its root-mean-square error in a change, were: density 1% low and 5% (45 cases); Young's modulus 18% low and 21% (29 cases); index 1% high and 3% (34 cases); dielectric constant κ 3% low and 37% (76 cases); Tauc gap 13% low and 23% (31 cases, and 1 with no value). Over amorphous materials of all sorts, they were 1% high and 2% for 50 bond lengths, and 1% high and 13% for 53 coordination numbers. No formation energy or thermal conductivity was compared.", "properties": {"density": {"bar": "met", "least_change_taken_as_resolved": "12%"}, "Young's modulus": {"bar": "missed, with an error in a change of 21% (23% among films), against a bar of 11% and 64% for predicting no change", "least_change_taken_as_resolved": "26%"}, "refractive index": {"bar": "missed, with an error in a change of 4.1% among films, against a bar of 3.5% and 19% for predicting no change", "least_change_taken_as_resolved": "7%"}, "dielectric constant κ": {"bar": "missed, with an error in a change of 37% (45% among films), against a bar of 15% and 90% for predicting no change", "least_change_taken_as_resolved": "45%"}, "Tauc gap": {"bar": "missed, with an error in a change of 23%, against a bar of 9% and 39% for predicting no change", "least_change_taken_as_resolved": "26%"}, "mean bond length": {"bar": "missed, with an error in a change of 2.7% among films, against a bar of 2% and 22% for predicting no change", "least_change_taken_as_resolved": "4%"}, "mean coordination number": {"bar": "missed, with an error in a change of 13% (15% among films), against a bar of 10% and 69% for predicting no change", "least_change_taken_as_resolved": "17%"}}}, "atoms_in_the_cell": {"Ba": 4, "Ge": 9, "O": 64, "Si": 21}, "density_g_per_cm3": 3.247, "youngs_modulus_gpa": 62.189, "mean_coordination": 4.559, "mean_bond_length_angstrom": 1.935, "formation_energy_ev_per_atom": -2.679, "static_dielectric_constant": 6.458, "refractive_index": 1.589, "tauc_gap_ev": 5.417, "bulk_modulus_gpa": 34.838, "shear_modulus_gpa": 25.859, "electronic_dielectric_constant": 2.486, "hse06_gap_between_levels_at_gamma_ev": 4.863, "failures": [], "structure_from_the_learned_potential": {"cubic_cell_side_angstrom": 11.351, "positions_angstrom": {"Ba": [[9.419, 11.277, 2.966], [11.237, 8.924, 0.235], [0.799, 8.436, 4.372], [5.496, 4.601, 0.535]], "Ge": [[6.69, 2.924, 8.485], [10.641, 8.726, 7.96], [1.554, 0.184, 3.431], [8.871, 6.578, 3.712], [8.172, 3.278, 2.964], [9.106, 3.422, 6.825], [8.053, 1.776, 0.056], [10.518, 0.518, 6.256], [11.089, 2.03, 11.224]], "O": [[0.17, 9.111, 6.582], [9.505, 4.029, 8.417], [6.477, 0.326, 2.664], [8.851, 6.817, 5.482], [2.554, 10.943, 4.819], [7.578, 7.729, 3.401], [9.097, 8.014, 10.944], [3.755, 6.197, 0.974], [7.185, 9.46, 1.552], [0.306, 7.781, 9.113], [2.832, 8.652, 1.822], [7.508, 2.978, 1.261], [9.244, 10.628, 6.475], [7.678, 2.283, 9.762], [11.014, 5.455, 9.95], [1.962, 10.853, 8.747], [2.891, 11.333, 2.189], [4.871, 10.274, 0.96], [9.4, 1.853, 6.221], [4.412, 11.171, 6.701], [4.536, 6.189, 8.652], [4.59, 10.823, 9.24], [6.286, 4.523, 9.086], [8.129, 5.023, 3.2], [0.392, 2.195, 1.48], [8.482, 5.391, 10.592], [6.737, 7.051, 9.787], [6.912, 0.406, 0.137], [3.427, 4.149, 7.437], [1.09, 3.019, 10.384], [9.526, 2.34, 3.235], [1.867, 1.942, 3.48], [2.064, 5.83, 9.041], [0.878, 5.705, 4.823], [0.099, 5.957, 7.307], [6.882, 6.546, 7.242], [9.992, 4.444, 5.716], [3.087, 4.302, 4.858], [7.361, 3.325, 6.919], [1.058, 3.656, 6.419], [2.91, 2.903, 1.003], [7.321, 8.959, 6.16], [4.746, 1.104, 4.474], [6.802, 2.607, 3.925], [3.201, 1.355, 10.276], [2.951, 1.902, 6.163], [5.372, 1.823, 8.211], [9.082, 7.911, 7.86], [3.582, 3.96, 10.036], [0.334, 0.562, 10.433], [2.896, 6.617, 3.453], [0.047, 0.902, 7.711], [10.643, 10.104, 9.077], [7.164, 0.121, 5.096], [7.076, 6.859, 0.927], [11.301, 0.233, 4.763], [5.175, 7.829, 2.51], [0.48, 10.422, 2.583], [10.311, 7.183, 3.031], [1.606, 4.388, 2.649], [6.834, 11.035, 7.702], [9.856, 3.274, 10.927], [9.565, 0.979, 0.406], [2.669, 10.189, 11.092]], "Si": [[6.29, 1.085, 4.086], [7.627, 10.542, 6.368], [3.117, 11.147, 9.847], [2.631, 2.791, 10.733], [5.32, 0.198, 7.985], [7.974, 6.941, 10.87], [2.162, 5.229, 3.897], [6.159, 6.107, 8.619], [8.036, 7.569, 6.65], [6.326, 10.821, 1.299], [0.404, 11.289, 8.947], [1.706, 2.845, 2.145], [3.294, 10.128, 1.252], [3.625, 0.585, 5.517], [2.659, 3.462, 6.196], [0.138, 4.938, 6.062], [0.537, 6.216, 8.842], [9.693, 4.539, 9.941], [3.691, 7.26, 2.112], [3.412, 5.026, 8.785], [6.73, 7.969, 2.078]]}}, "structure_relaxed_by_dft": {"cubic_cell_side_angstrom": 11.293, "positions_angstrom": {"Ba": [[9.424, 0.11, 3.064], [11.223, 8.6, 0.483], [0.779, 8.475, 4.55], [5.449, 4.663, 0.476]], "Ge": [[6.704, 2.816, 8.411], [10.495, 8.81, 8.085], [1.51, 0.16, 3.452], [8.908, 6.635, 3.601], [8.153, 3.369, 2.917], [9.219, 3.132, 6.752], [7.985, 1.809, 0.077], [10.619, 0.18, 6.369], [11.023, 2.04, 11.254]], "O": [[0.047, 9.609, 6.775], [9.588, 3.84, 8.337], [6.47, 0.351, 2.658], [8.967, 6.943, 5.369], [2.64, 10.802, 4.733], [7.629, 7.797, 3.291], [9.103, 7.929, 10.758], [3.633, 6.234, 0.933], [7.126, 9.442, 1.43], [0.393, 7.811, 8.964], [2.822, 8.666, 1.94], [7.414, 3.038, 1.25], [9.085, 10.542, 6.469], [7.73, 2.295, 9.707], [10.934, 5.488, 9.806], [1.858, 10.766, 8.756], [2.774, 0.078, 2.129], [4.8, 10.279, 1.012], [9.727, 1.71, 5.955], [4.39, 11.109, 6.659], [4.527, 6.118, 8.509], [4.498, 10.687, 9.207], [6.278, 4.445, 8.893], [8.073, 5.12, 3.141], [0.417, 2.128, 1.551], [8.416, 5.326, 10.401], [6.698, 6.993, 9.634], [6.786, 0.492, 0.11], [3.439, 4.018, 7.38], [1.072, 3.024, 10.379], [9.587, 2.542, 3.118], [1.848, 1.935, 3.552], [2.041, 5.763, 8.848], [0.794, 5.682, 4.742], [0.037, 6.046, 7.162], [6.928, 6.437, 7.092], [9.854, 4.4, 5.691], [3.012, 4.263, 4.836], [7.467, 2.951, 6.854], [1.001, 3.688, 6.433], [2.928, 2.872, 1.028], [7.19, 8.877, 6.093], [4.704, 1.208, 4.458], [6.851, 2.622, 3.923], [3.167, 1.319, 10.237], [2.815, 1.824, 6.133], [5.324, 1.764, 8.255], [9.035, 7.899, 7.786], [3.556, 3.941, 9.983], [0.393, 0.553, 10.573], [2.88, 6.594, 3.467], [11.155, 0.898, 7.902], [10.488, 10.054, 9.325], [7.048, 0.135, 5.103], [7.076, 6.841, 0.837], [0.089, 0.051, 4.799], [5.187, 7.735, 2.471], [0.457, 10.285, 2.602], [10.354, 7.237, 2.894], [1.603, 4.372, 2.604], [6.757, 10.913, 7.719], [9.836, 3.325, 10.951], [9.483, 1.012, 0.468], [2.614, 10.073, 11.065]], "Si": [[6.253, 1.129, 4.071], [7.494, 10.463, 6.341], [3.04, 11.047, 9.826], [2.616, 2.766, 10.701], [5.25, 0.149, 7.988], [7.952, 6.883, 10.7], [2.112, 5.211, 3.869], [6.154, 6.029, 8.459], [8.023, 7.542, 6.543], [6.271, 10.816, 1.277], [0.326, 11.224, 9.1], [1.73, 2.802, 2.183], [3.227, 10.118, 1.282], [3.606, 0.576, 5.473], [2.58, 3.402, 6.161], [0.052, 4.926, 5.993], [0.529, 6.227, 8.696], [9.676, 4.473, 9.828], [3.657, 7.25, 2.124], [3.402, 4.953, 8.683], [6.723, 7.955, 1.987]]}}, "run_times": ["melt and quench on the learned potential PET-MAD-S 1.6 (with VASP's single points, to correct its pressure), 6 runs (98 to 100 atoms): 7,401 to 8,889 s each on 4 vCPUs (AMD EPYC).", "r²SCAN+rVV10 relaxation in VASP, 6 runs (98 to 100 atoms): 765 to 2,996 s each on 16 vCPUs (AMD EPYC, Intel Xeon).", "r²SCAN response to a field in VASP, 4 runs (98 to 100 atoms): 780 to 1,973 s each on 16 vCPUs (AMD EPYC, Intel Xeon).", "r²SCAN response to a field in VASP (again, by damped steps, as the Born charges had missed their sum rule), 2 runs (98 to 100 atoms): 2,813 to 3,191 s each on 16 vCPUs (AMD EPYC).", "r²SCAN+rVV10 force constants in VASP, 4 runs (98 to 100 atoms): 912 to 1,842 s each on 16 vCPUs (AMD EPYC).", "r²SCAN+rVV10 elastic constants in VASP, 6 runs (98 to 100 atoms): 1,595 to 3,808 s each on 16 vCPUs (AMD EPYC, Intel Xeon).", "HSE06 levels in VASP, 4 runs (98 to 100 atoms): 205 to 401 s each on 16 vCPUs (AMD EPYC, Intel Xeon).", "r²SCAN optical spectrum in VASP, 4 runs (98 to 100 atoms): 918 to 1,090 s each on 16 vCPUs (AMD EPYC)."]}